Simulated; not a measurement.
{"formula": "Sc2HfS5", "space_group": "Cmcm", "property": "Bader charges", "method": {"name": "r²SCAN, with Bader's analysis of the density", "program": "our DFT code", "known_error": "In our tests on over 100 crystals, our DFT code's and VASP's mean charges of an element differed by 0.01 e in the median, and by about 0.3 e at most, in perchlorates, where our DFT code's match a calculation with all the electrons."}, "notes": ["Sites are numbered by element in the order of the structure's list, and are given only where an element's atoms differ by 0.05 e or more.", "A Bader charge is not an oxidation state: in a salt it's usually smaller, and in an alloy it also counts how the atoms share the space.", "Our own script averages the atoms' charges, and gives any maximum of the density on a bond between two like atoms of a non-metal or metalloid to those atoms.", "The values leave out spin–orbit coupling.", "The remaining notes are on the crystal's structure and ground state.", "The gap in r²SCAN is typically 20 to 30% too narrow, by our tests."], "structure": {"cell": {"a": 5.012, "b": 12.272, "c": 12.311}, "sites": [["Sc", "8f", 0, 0.1458, 0.0545], ["Hf", "4c", 0, 0.7997, 0.25], ["S", "4c", 0, 0.2482, 0.25], ["S", "8f", 0, 0.0474, 0.6216], ["S", "8f", 0, 0.3186, 0.5742]], "relaxed_in": "r²SCAN", "starting_structure": "a calculated one from the Alexandria database"}, "values": {"mean_charges_e": {"Sc": 1.88, "Hf": 2.27, "S": -1.21}, "charges_of_unlike_sites_e": {"S1": -1.26, "S2": -1.14, "S3": -1.25}, "mean_basin_volumes_Å3": {"Sc": 10.2, "Hf": 12.7, "S": 30.6}}, "ground_state": {"method": "r²SCAN", "program": "our DFT code", "energy_above_hull_meV_per_atom": 76, "magnetic_order": "none"}, "run_times": {"this_property": ["Our DFT code, r²SCAN single point with Bader charges (16 atoms, 108 k-points): 39 s on 4 vCPUs (AMD EPYC)."]}}